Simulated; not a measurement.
{"formula": "Mn2PdPt", "space_group": "I4/mmm", "property": "orbital make-up of the electronic states", "method": {"name": "r²SCAN, with Löwdin's projections of the states", "program": "our DFT code", "known_error": "In our tests on 61 crystals, our DFT code and VASP agreed within 0.05 eV on a centre and 1 point on a share nine times in ten, but another choice of orbitals often changes a share by 10 to 60% of itself, and typically moves a centre by 0.1 eV, or by 0.3 for an early metal's d and 0.7 for a metal's p."}, "notes": ["Our DFT code projects the states on free atoms' orbitals, made orthogonal by Löwdin's method, and our own script averages over energy, so counts and shares are approximate.", "A shell's centre is the mean energy of the middle 80% of its filled states, over all its element's atoms, and its marks are the means around their 10% and 90% points. Its count includes its share of the bonds, so a formally empty shell has one too.", "Energies are from the Fermi level, and states are counted down to −12 eV. A shell may have gaps between its marks, so its centre is a mean and needn't be a level. Weight in a distant band can pull a mark far out, and the centre too.", "Densities of states are of both spins, and are converged to about 5%, except beside narrow peaks and in dips. Those at the Fermi level are averaged over about 0.1 eV, so beside a steep edge they take in its tail.", "These states are calculated without spin–orbit coupling, which would split Pt 5d.", "The remaining notes are on the crystal's structure and ground state.", "r²SCAN can give a metal moments that are too large, or that the real one lacks, and can choose the wrong order.", "r²SCAN's large moments on Mn made several metals' volumes over 5% too large in our tests."], "caution": "Some of these results are doubtful; see the notes after them.", "values": {"filled_shells": {"Mn 3d": {"electrons_per_atom": 5.4, "centre_eV": -3.88, "lower_mark_eV": -5.7, "upper_mark_eV": -2.0}, "Pd 4d": {"electrons_per_atom": 9.4, "centre_eV": -3.87, "lower_mark_eV": -5.8, "upper_mark_eV": -2.0}, "Pt 5d": {"electrons_per_atom": 9.2, "centre_eV": -4.01, "lower_mark_eV": -5.8, "upper_mark_eV": -1.9}}, "states_at_the_fermi_level_per_eV_per_atom": 0.1, "mean_states_per_eV_per_atom_in_ranges_from_the_fermi_level": {"−1.5 to 0 eV": 0.32, "−0.3 to 0 eV": 0.085, "0 to 0.3 eV": 0.18, "0 to 1.5 eV": 1.08}, "shares_at_the_fermi_level_percent": {"Mn 3d": 23, "Pt 5d": 8, "Pd 4d": 7, "the rest": 62}, "states_at_the_fermi_level_per_eV_per_atom_of_its_element": {"Mn 3d": 0.048, "Pd 4d": 0.029, "Pt 5d": 0.032}}, "structure": {"cell": {"a": 4.026, "c": 7.25}, "sites": [["Mn", "4d", 0, 0.5, 0.25], ["Pd", "2a", 0, 0, 0], ["Pt", "2b", 0, 0, 0.5]], "relaxed_in": "r²SCAN", "starting_structure": "a calculated one from the Materials Project"}, "ground_state": {"method": "r²SCAN", "program": "our DFT code", "energy_above_hull_meV_per_atom": 0, "magnetic_order": "antiferromagnetic"}, "notes_on_the_results": {"notes": ["Within 1.5 eV of the Fermi level the density of states, per eV and atom and averaged over about 0.1 eV, is highest (1.89) at +1.45 eV. Within 1.5 eV of the Fermi level it is lowest (0.071) at −0.40 eV.", "The rest of the states lies in shells that aren't named, such as most elements' outer s, or in no orbital, as between the atoms. At the Fermi level it is so large that the named shells are a poor description. Most metals' empty p shells aren't projected on, so their neighbours' counts and shares take in part of that weight.", "The remaining notes are on the crystal's structure and ground state.", "The crystal's relaxation began in space group Fm-3m with 4 atoms in the primitive cell, and didn't keep that symmetry.", "Against the structure on which the magnetic orders were first compared, the lowest one's relaxation strains the crystal by up to 15.3%."]}, "run_times": {"this_property": ["Our DFT code, r²SCAN single point with density of states (8 atoms, 405 k-points, 2,304-point k-mesh for the density of states, spin-polarised): 15 s on 16 vCPUs (AMD EPYC)."]}}